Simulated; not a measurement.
{"formula": "Cs3As2Br6Cl3", "space_group": "P-3m1", "property": "spin–orbit splittings at the band edges", "method": {"name": "r²SCAN with spin–orbit coupling", "program": "dft", "known_error": "In our tests on 11 semiconductors with no atom heavier than tellurium, r²SCAN's split-off energies were typically 5% under the measured ones (in Carrier and Wei, arXiv:cond-mat/0403409), while its gaps are usually too narrow, and its spin splittings have had only one test against measurement (Sakano et al., arXiv:1205.3005)."}, "notes": ["The bands, and so the gap, were made self-consistent with spin–orbit coupling, with no atom moved.", "The crystal has an inversion, which with time reversal keeps every level twofold, so no band's spins are split.", "The remaining notes are on the crystal's structure and ground state.", "The gap of a halide in r²SCAN+rVV10 is typically 25 to 35% too narrow, by our tests."], "structure": {"cell": {"a": 7.512, "c": 9.15}, "sites": [["Cs", "1a", 0, 0, 0], ["Cs", "2d", "1/3", "2/3", 0.3143], ["As", "2d", "1/3", "2/3", 0.8197], ["Br", "6i", 0.1728, 0.8272, 0.6708], ["Cl", "3e", 0.5, 0, 0]], "relaxed_in": "r²SCAN+rVV10", "starting_structure": "a calculated one, made by putting other elements into a structure from the Materials Project or the Crystallography Open Database and relaxing it with the learned potential PET-OMat"}, "values": {"r²SCAN_gap_without_the_coupling_eV": 2.24, "r²SCAN_gap_with_the_coupling_eV": 2.21, "valence_top_at": "Γ", "conduction_bottom_at": "Γ", "valence_spin_splitting_meV": 0, "valence_spin_splitting_coefficient_α_eV_Å": 0, "conduction_spin_splitting_meV": 0, "conduction_spin_splitting_coefficient_α_eV_Å": 0}, "ground_state": {"method": "r²SCAN+rVV10", "program": "dft", "energy_above_hull_meV_per_atom": 2, "magnetic_order": "none"}, "notes_on_the_results": {"notes": ["Without the coupling, neither edge is a threefold level that lies clear of the other bands, so no split-off energy is given."]}, "run_times": {"this_property": ["r²SCAN single point, 2 runs (14 atoms): 9 s (18 k-points) and 29 s (100 k-points) on 4 vCPUs (Intel Xeon).", "r²SCAN single point with band energies, 2 runs (14 atoms, 18 k-points): 16 s (bands at 24 k-points) and 16 s (bands at 15 k-points) on 4 vCPUs (Intel Xeon).", "r²SCAN+SOC single point with band energies (14 atoms, 18 k-points, with a search for the band edges over many further k-points): 9 s on 16 vCPUs (AMD EPYC).", "Together these used 7.1 vCPU-minutes."]}}